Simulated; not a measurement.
{"formula": "Cu2HfAl", "space_group": "Fm-3m", "property": "electron–phonon coupling and superconductivity", "method": {"name": "Harmonic phonons and their coupling to the electrons by linear response in PBEsol, with spin–orbit coupling, and then the isotropic Eliashberg equations, with an assumed μ* of 0.13, the conventional value (arXiv:cond-mat/9604124), which we take at the phonons' root mean square energy", "program": "dft", "known_error": "In our tests on 11 heavy superconductors it gave 0.4 to 3.4 times the measured transition temperatures, and typically 0.8 times."}, "notes": ["The mesh of phonons stands for a supercell 13 Å wide. The electrons' smearing of 0.4 eV, with which the phonons were calculated, can hide a weak charge-density wave. For the sums over the Fermi surface, the phonons and their coupling were interpolated onto a much denser mesh.", "A transition temperature of zero means that none was found down to 0.1 K.", "It's in PBEsol since we don't run r²SCAN's linear response with spin–orbit coupling."], "caution": "Some of these results are doubtful; see the notes after them.", "structure": {"cell": {"a": 6.16}, "sites": [["Cu", "8c", 0.25, 0.25, 0.25], ["Hf", "4a", 0, 0, 0], ["Al", "4b", 0.5, 0.5, 0.5]], "relaxed_in": "r²SCAN", "starting_structure": "a calculated one from the Materials Project"}, "values": {"electron_phonon_coupling_lambda": 0.33, "lambda_by_the_element_that_moves": {"Cu": 0.17, "Hf": 0.13, "Al": 0.04}, "three_lowest_branches_share_of_lambda_percent": 60, "most_strongly_coupled_share_of_the_zone_that_gives_half_of_lambda_percent": 42, "superconducting_temperature_K": 0.0, "superconducting_temperature_at_other_mu_star_K": {"0.10": 0.14, "0.16": 0}, "superconducting_temperature_anisotropic_K": 0.0, "sommerfeld_coefficient_with_phonon_enhancement_mJ_per_K2_per_mol_of_formula_units": 3.9, "states_of_both_spins_at_fermi_level_per_eV_per_atom": 0.31, "plasma_energy_eV": 5.7, "root_mean_square_fermi_speed_1e6_m_per_s": 0.76, "coupling_weighted_logarithmic_mean_phonon_energy_meV": 12, "coupling_weighted_root_mean_square_phonon_energy_meV": 16, "lambda_times_mean_square_phonon_energy_meV2": 91, "phonon_energy_below_which_half_of_lambda_lies_meV": 10, "highest_phonon_energy_meV": 36}, "ground_state": {"method": "r²SCAN", "program": "dft", "energy_above_hull_meV_per_atom": 14, "magnetic_order": "none"}, "notes_on_the_results": {"notes": ["The values aren't for the structure given, but for the one to which it relaxes again in PBEsol without spin–orbit coupling, where its volume is 1.1% smaller.", "With an eighth of the points on the mesh for the Fermi surface, λ comes out within 1%. The full mesh's density of states is within 3% of the converged one. The phonons' own mesh wasn't refined. The phonons were calculated directly at none of the wavevectors that would double the primitive cell, so an instability there could be missed."]}, "run_times": {"this_property": ["PBEsol single point (4 atoms, 6×6×6 k-mesh): 2 s on 4 vCPUs (AMD EPYC 9R45).", "PBEsol relaxation, 2 runs (4 atoms): 5 s (9×9×9 k-mesh, 5 steps) and 11 s (15×15×15 k-mesh, 2 steps) on 4 vCPUs (Intel Xeon).", "PBEsol+SOC DFPT electron–phonon coupling with its ground state, Boltzmann resistivity and Eliashberg equations (4 atoms, 9×9×9 k-mesh, 3×3×3 q-mesh, 22×22×22 fine k- and q-mesh): 22 min on 60 vCPUs (Intel Xeon).", "Together these used 22 vCPU-hours."]}}